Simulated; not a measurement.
{"formula": "Ni2PdTe2", "space_group": "C2/c", "property": "orbital make-up of the electronic states", "method": {"name": "r²SCAN, with Löwdin's projections of the states", "program": "our DFT code", "known_error": "In our tests on 61 crystals, our DFT code and VASP agreed within 0.05 eV on a centre and 1 point on a share nine times in ten, but another choice of orbitals often changes a share by 10 to 60% of itself, and typically moves a centre by 0.1 eV, or by 0.3 for an early metal's d and 0.7 for a metal's p."}, "notes": ["Our DFT code projects the states on free atoms' orbitals, made orthogonal by Löwdin's method, and our own script averages over energy, so counts and shares are approximate.", "A shell's centre is the mean energy of the middle 80% of its filled states, over all its element's atoms, and its marks are the means around their 10% and 90% points. Its count includes its share of the bonds, so a formally empty shell has one too.", "Energies are from the Fermi level, and states are counted down to −12 eV, or −17 for Te 5s and Te 5p. A shell may have gaps between its marks, so its centre is a mean and needn't be a level. Weight in a distant band can pull a mark far out, and the centre too.", "Densities of states are of both spins, and are converged to about 5%, except beside narrow peaks and in dips. Those at the Fermi level are averaged over about 0.1 eV, so beside a steep edge they take in its tail.", "The rest of the states lies in shells that aren't named, such as most elements' outer s, or in no orbital, as between the atoms. Most metals' empty p shells aren't projected on, so their neighbours' counts and shares take in part of that weight.", "These states are calculated without spin–orbit coupling, which would split Te 5p.", "The remaining notes are on the crystal's structure and ground state.", "The crystal's structure is within 0.1 Å of space group Ibam."], "caution": "The crystal's structure or ground state is in some doubt; see the notes after the results.", "structure": {"cell": {"a": 8.377, "b": 10.272, "c": 5.517, "beta": 131.05}, "sites": [["Ni", "8f", 0.1801, 0.1135, 0.1821], ["Pd", "4e", 0, 0.5004, 0.25], ["Te", "8f", 0.2126, 0.1432, 0.7125]], "relaxed_in": "r²SCAN", "starting_structure": "a calculated one from the Alexandria database"}, "values": {"filled_shells": {"Ni 3d": {"electrons_per_atom": 8.9, "centre_eV": -1.6, "lower_mark_eV": -3.4, "upper_mark_eV": -0.7}, "Pd 4d": {"electrons_per_atom": 9.3, "centre_eV": -3.38, "lower_mark_eV": -5.4, "upper_mark_eV": -1.4}, "Te 5s": {"electrons_per_atom": 1.8, "centre_eV": -12.36, "lower_mark_eV": -13.4, "upper_mark_eV": -7.1}, "Te 5p": {"electrons_per_atom": 4.3, "centre_eV": -4.45, "lower_mark_eV": -6.6, "upper_mark_eV": -1.3}}, "states_at_the_fermi_level_per_eV_per_atom": 0.63, "mean_states_per_eV_per_atom_in_ranges_from_the_fermi_level": {"−1.5 to 0 eV": 1.6, "−0.3 to 0 eV": 0.71, "0 to 0.3 eV": 0.62, "0 to 1.5 eV": 0.47}, "shares_at_the_fermi_level_percent": {"Ni 3d": 48, "Te 5p": 30, "Pd 4d": 13, "Te 5s": 2, "the rest": 7}, "states_at_the_fermi_level_per_eV_per_atom_of_its_element": {"Ni 3d": 0.77, "Pd 4d": 0.4, "Te 5s": 0.038, "Te 5p": 0.47}}, "ground_state": {"method": "r²SCAN", "program": "our DFT code", "energy_above_hull_meV_per_atom": 117, "magnetic_order": "none"}, "notes_on_the_results": {"notes": ["Within 1.5 eV of the Fermi level the density of states, per eV and atom and averaged over about 0.1 eV, is highest (3.92) at −1.45 eV. It stays above half of that from −1.68 to −1.18 eV, which reaches beyond those 1.5 eV. Within 1.5 eV of the Fermi level it is lowest (0.32) at the upper end of that range.", "The remaining notes are on the crystal's structure and ground state.", "Another structure of this formula, one built by analogy in space group I4/mmm, lies 54 meV per atom below the crystal."]}, "run_times": {"this_property": ["Our DFT code, r²SCAN single point with density of states (10 atoms, 7×7×7 k-mesh, 14×14×14 k-mesh for the density of states): 97 s on 16 vCPUs (Intel Xeon)."]}}